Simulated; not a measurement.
{"formula": "Na2Y2PaS6", "space_group": "C2/m", "property": "electric field gradients and quadrupole couplings", "method": {"name": "r²SCAN+rVV10", "program": "dft", "known_error": "In our tests on 74 crystals, none a known magnet or with a U, 83 quadrupole couplings lay typically 10% from the measured ones, but small ones can be far off, and in four salts with nearly degenerate d orbitals Fe's Mössbauer splittings were mostly 1.6 to 3 times too large."}, "notes": ["The gradients are for atoms at rest. Vzz is the tensor's principal value of largest size. A coupling is the size of eQVzz/h, for the isotope's tabulated quadrupole moment Q (Stone, IAEA, INDC(NDS)-0833, 2021). A site's number counts its element's sites in the structure's order.", "Spin–orbit coupling is left out, which can move the gradients at and beside Pa. In our tests it moved some heavy elements' by next to nothing, and Bi's in Bi₂Se₃ by over half.", "The gradients are those of the magnetic state, whose order, uneven filling of the orbitals or slight distortion can give a site a gradient or an asymmetry that the structure's symmetry forbids. Where it makes a site's atoms differ, the largest is given. An NQR line leaves out the hyperfine field of that order, which would split it.", "The remaining notes are on the crystal's structure and ground state.", "Few compounds of Pa have been made, so a missing competing phase is likelier than usual.", "A partly filled 5f shell has several states in r²SCAN, and a calculation can end in one that is up to 0.1 eV per atom above the lowest, with another gap and another ranking of the magnetic orders.", "r²SCAN puts the filled 5f levels of protactinium too high and the empty ones too low, so the real gap may be much wider than r²SCAN's.", "With spin–orbit coupling a gap in r²SCAN+rVV10 is usually too narrow, so it needn't be nearer the real one than the gap without.", "r²SCAN+rVV10 can choose the wrong magnetic order, or give one to a crystal that really has none."], "caution": "The crystal's structure or ground state is in some doubt; see the notes after the results.", "values": {"sites": {"Na": {"Vzz_1e21_V_per_m2": -0.095, "asymmetry": 0.02, "Vzz_axis": "at 42° to its shortest bond (to S)", "isotope": "23Na", "quadrupole_coupling_size_MHz": 0.238, "highest_NQR_line_MHz": 0.119}, "Y": {"Vzz_1e21_V_per_m2": 2.6, "asymmetry": 0.27}, "Pa": {"Vzz_1e21_V_per_m2": null}, "S1": {"Vzz_1e21_V_per_m2": -2.2, "asymmetry": 0.06, "isotope": "33S", "quadrupole_coupling_size_MHz": 3.69, "highest_NQR_line_MHz": 1.85}, "S2": {"Vzz_1e21_V_per_m2": 1.16, "asymmetry": 0.22, "isotope": "33S", "quadrupole_coupling_size_MHz": 1.94, "highest_NQR_line_MHz": 0.977}}}, "structure": {"cell": {"a": 6.922, "b": 11.965, "c": 6.951, "beta": 109.38}, "sites": [["Na", "4g", 0, 0.1685, 0], ["Y", "4h", 0, 0.3346, 0.5], ["Pa", "2c", 0, 0, 0.5], ["S", "4i", 0.2531, 0, 0.2729], ["S", "8j", 0.2393, 0.1679, 0.7263]], "relaxed_in": "r²SCAN+rVV10", "starting_structure": "a calculated one from the Alexandria database"}, "ground_state": {"method": "r²SCAN+rVV10", "program": "dft", "energy_above_hull_meV_per_atom": 46, "magnetic_order": "ferromagnetic", "kind_of_order_is_decided_in_this_method": false}, "notes_on_the_results": {"notes": ["In 10²¹ V/m², Vzz comes out as +14.4 (asymmetry 0.38) at Pa. That isn't given as a value, since the f shell may be partly filled, and this calculation can't be relied on for which of its orbitals are filled.", "The remaining notes are on the crystal's structure and ground state.", "The ground state's moments on protactinium are the spins alone, without the orbital moments that spin–orbit coupling brings. The real moments on protactinium, and their order, may be quite different, or they may vanish.", "The magnetic order is undecided, since the lowest states are too close to rank with confidence.", "The gap depends on the order: in r²SCAN+rVV10 and on the same k-points, another state, with opposed spins and no net moment, has a gap that is 0.06 eV wider."]}, "run_times": {"this_property": ["r²SCAN+rVV10 single point with electric field gradients (11 atoms, 192 k-points, spin-polarised): 33 s on 16 vCPUs (Intel Xeon)."]}}